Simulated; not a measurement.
{"formula": "TiPdSn", "space_group": "P6_3/mmc", "property": "plasma frequency and Fermi velocity", "method": {"name": "r²SCAN", "program": "The DFT code and BoltzTraP2 26.3.1", "known_error": "In our tests on 28 metals, its plasma frequencies missed the measured ones by 13% in the median and were mostly too high, most of all in the magnets Fe and FeSn, at 1.7 and 2.6 times the measured."}, "notes": ["BoltzTraP2 interpolated the bands from 408 irreducible k-points. The sums over the Fermi surface are at 300 K, without spin–orbit coupling, averaged over magnetic domains. The plasma frequency is Drude's, unscreened. All electrons are taken to have one mean free path λ, which isn't calculated. Correlations that make electrons heavier are left out.", "These are the figures of the magnetic order that is given, and can change much with that order.", "The remaining notes are on the crystal's structure and ground state.", "A non-collinear magnetic order, of which none was calculated, may be lower."], "caution": "The crystal's structure or ground state is in some doubt; see the notes after the results.", "values": {"plasma_frequency_eV": 2.93, "rms_fermi_velocity_1e5_m_per_s": 3.19, "resistivity_times_mean_free_path_1e-16_ohm_m2": 20.1, "lowest_plasma_frequency_eV": 2.57, "highest_plasma_frequency_eV": 3.54, "resistivity_times_mean_free_path_along_best_axis_1e-16_ohm_m2": 15.1, "resistivity_times_mean_free_path_along_worst_axis_1e-16_ohm_m2": 24.2}, "structure": {"cell": {"a": 4.572, "c": 5.871}, "sites": [["Ti", "2a", 0, 0, 0], ["Pd", "2c", "1/3", "2/3", 0.25], ["Sn", "2d", "1/3", "2/3", 0.75]], "relaxed_in": "r²SCAN", "starting_structure": "a calculated one from the Open Quantum Materials Database"}, "ground_state": {"method": "r²SCAN", "program": "dft", "energy_above_hull_meV_per_atom": 92, "magnetic_order": "antiferromagnetic"}, "notes_on_the_results": {"notes": ["The plasma frequency is 2.57 eV in the ab plane and 3.54 along c, with a root mean square of 2.93. On their own k-mesh, these sums have 0.57 states per eV and atom at the Fermi level.", "The resistivity times λ is 24.2 × 10⁻¹⁶ Ω m² in the ab plane and 15.1 along c, with a harmonic mean of 20.1.", "The remaining notes are on the crystal's structure and ground state.", "The crystal's relaxation began in space group P6_3mc with 6 atoms in the primitive cell, and ended within 0.03 Å of the higher symmetry of space group P6_3/mmc.", "The crystal lies 92 meV per atom above another structure of this formula, one from the Materials Project in space group F-43m.", "Only some starts reach its moments, and DFT often gives such a metal moments that the real one lacks, so this one's may not be real.", "In its magnetic order, a distortion strains the crystal by up to 0.6% and shifts atoms by up to 0.01 Å, which is averaged out in the structure that is given."]}, "run_times": {"this_property": ["r²SCAN single point with band energies, 5 runs (12 atoms, 576 k-points, spin-polarised): from 69 s (bands at 72 k-points) to 2.4 min (bands at 408 k-points) on 16 vCPUs (Intel Xeon), summing to 9.2 min.", "BoltzTraP2, band interpolation and Boltzmann transport, 3 runs (12 atoms, 16 bands): from 5 s (72 irreducible k-points) to 7 s (408 irreducible k-points) on 4 vCPUs (AMD EPYC), summing to 19 s.", "Together these used 2.5 vCPU-hours."]}}